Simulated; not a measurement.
{"formula": "LiFe(HPO3)2", "space_group": "I-42d", "property": "magnetic ordering temperature, exchange couplings and magnons", "method": {"name": "r²SCAN+U (U = 2.5 eV on Fe) fit to collinear orders' energies, with a classical Monte Carlo", "program": "The DFT code and UppASD 6.0.2", "known_error": "On oxides and fluorides with a U it was mostly too low, and came within a quarter of the measured ordering temperature for 7 of 9 in our first test but only 1 of 11 in a second, where it gave 0.1 to 2 times the measured one, and it was far too high for a ferromagnetic iodide."}, "notes": ["These values belong to the calculated collinear order, which may well not be the real one, and another order would have others.", "The couplings are from the energies of collinear orders, with the relaxed crystal held. 14 runs were made, in cells of up to 96 atoms. The k-meshes have 16 to 27 points.", "The model leaves out anisotropy, which can hold a collinear order against a small gain.", "The Curie–Weiss temperature is much rougher than an ordering temperature, and can have the wrong sign where couplings compete.", "A coupling's neighbours are the number of such pairs that an atom of its first site has, on average.", "With the same couplings, quantum spins S would have mean-field and Curie–Weiss temperatures (S + 1)/S times as large as these classical ones.", "With a U the couplings and magnons may still be too strong. Classical spins order too low, which can hide that in the temperature.", "The remaining notes are on the crystal's structure and ground state.", "In our tests on oxides, the gap in r²SCAN with a U missed measured ones by 0.5 eV on average, and was about as often too wide as too narrow.", "r²SCAN+U can choose the wrong magnetic order, or give one to a crystal that really has none."], "caution": "Some of these results are doubtful; see the notes after them.", "structure": {"cell": {"a": 10.606, "c": 9.981}, "sites": [["Li", "8d", 0.0619, 0.25, 0.125], ["Fe", "8d", 0.7823, 0.25, 0.125], ["H", "16e", 0.0682, 0.6195, 0.8382], ["P", "16e", 0.0534, 0.7499, 0.8486], ["O", "16e", 0.0725, 0.7121, 0.2541], ["O", "16e", 0.0777, 0.2158, 0.7999], ["O", "16e", 0.1563, 0.688, 0.4875]], "relaxed_in": "r²SCAN+U (U = 2.5 eV on Fe)", "starting_structure": "a measured one from the Crystallography Open Database"}, "values": {"neel_temperature_K": null, "mean_field_temperature_K": null, "curie_weiss_temperature_K": -53, "model_keeps_the_order": false, "magnon_bandwidth_meV": null, "mean_spins_with_what_they_induce_μB": {"Fe": 5.0}, "chief_couplings": [{"pair": "Fe–Fe", "distance_Å": 5.04, "neighbours": 2, "spins": "parallel", "J_meV": -1.62}, {"pair": "Fe–Fe", "distance_Å": 5.56, "neighbours": 4, "spins": "opposed", "J_meV": -0.78}, {"pair": "Fe–Fe", "distance_Å": 6.18, "neighbours": 4, "spins": "opposed", "J_meV": -1.82}, {"pair": "Fe–Fe", "distance_Å": 9.01, "neighbours": 4, "spins": "parallel", "J_meV": -0.01}]}, "ground_state": {"method": "r²SCAN+U", "program": "dft", "energy_above_hull_meV_per_atom": 43, "magnetic_order": "antiferromagnetic"}, "notes_on_the_results": {"notes": ["They are fitted to E = −Σ J e·e over pairs of unit vectors, so a positive J favours parallel spins. There are 7 couplings, out to 9.0 Å, which take in those of longer bonds. Of the couplings, 3 are too small to tell from none, and taken as none. The fit has no separate term for one bond within that reach, at 9.01 Å, so its coupling is either missing or taken in by others. The fit misses the energies by 0.01 meV per spin, where those energies span 10 meV per spin.", "All of one atom's couplings add up to: Fe +7.10 meV. In such a sum each counts as positive where it favours this order. In the model, parallel spins lie 10 meV per spin above this order, with the structure held.", "Cooled in UppASD, the model ends in a spiral or canted state, 0.14 meV per spin below this order. That gain is 3.9% of the cooled state's energy. In that state the Fe–Fe pairs at 5.04 Å that are parallel in this order have a mean cosine of +0.31, and the Fe–Fe pairs at 6.18 Å that are opposed in this order have a mean cosine of −0.81.", "In a classical Monte Carlo (UppASD) the cooled state orders at 16 K, against 28 K in mean field. Since that state isn't the collinear order that was calculated, neither of its temperatures is given as a value."]}, "run_times": {"this_property": ["r²SCAN+U single point, 14 runs (spin-polarised): from 18 s (48 atoms, 3×3×3 k-mesh) to 51 s (96 atoms, 16 k-points) on 16 vCPUs (AMD EPYC), summing to 9.1 min.", "UppASD, classical Heisenberg Monte Carlo temperature scan with the model's ground state (4 spins and 28 couplings per cell, supercells of some thousands of spins): 52 s on 16 vCPUs (AMD EPYC).", "Together these used 2.6 vCPU-hours."]}}